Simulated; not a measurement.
{"formula": "Sb2S3", "space_group": "Pnma", "property": "a dopant's or impurity's charge states, levels and formation energy", "of": {"defect": "interstitial Mg"}, "series": ["Guests between the atoms in Sb2S3 (Pnma)", "Mg between the atoms in different crystals"], "results": {"r²SCAN+rVV10": {"method": {"name": "r²SCAN+rVV10 supercell at one k-point, searched from several starting structures in PBEsol, corrected for its size, and set against HSE06's band edges, with the energies of the states that are stable or nearly so from a larger supercell of 120 atoms at four k-points", "program": "VASP 6.6.1 for the supercells and the alignment of the band edges, and our DFT code for the host's permittivities, gap in HSE06 and competing phases, with our own scripts for the search, the relaxations and the size correction", "known_error": "As it's run here, against 10 measured levels of interstitials (all in Si or Ge), this method was 0.08 eV off on average, or 7% of the gap (18% at worst), where guessing mid-gap is 27% off. Any that it didn't find in the gap (2) count as at its edge. That passed our mark. The tests of the method as it's run here weren't blind: the calculation, and our rules for which values count, were refined after results on those cases had been seen, though nothing was fitted to them. Formation energies were checked only for 8 interstitial 3d metals in Si, and were 0.43 eV (16%) from measured ones on average, and mostly too low.", "formation_energies": "They are VASP's, all shifted by under 0.01 eV, which is our DFT code's difference from it on single points at a charge of +2, each with its own elements. That is because VASP's PAW files here are lighter."}, "values": {"host_band_gap_in_HSE06_eV": 1.83, "stable_charges": [2, 0], "further_charges_may_be_stable": true, "transition_levels": [{"charges": "+2/0", "above_valence_band_eV": 1.34, "below_conduction_band_eV": 0.49}], "formation_energy_with_fermi_level_at_valence_band_top_eV": {"+2": -0.74, "+1": 0.95, "0": 1.93}, "formation_energy_with_fermi_level_in_mid_gap_eV": 1.08, "growth_for_these_energies": {"favours_the_defect": "most", "chemical_potentials_from_elements_at_0_K_eV": {"Mg": -2.87}, "in_equilibrium_with": ["elemental Sb", "solid MgS from the Materials Project"]}, "capture_of_a_carrier": {"check_of_the_relaxation_energy": {"method": "r²SCAN+rVV10 in VASP, on its own structures, corrected for each cell's size", "in_the_first_supercell_at_one_k_point_eV": 0.76, "in_120_atoms_with_four_k_points_eV": 0.7, "note": "If the defect's level is nearly degenerate, those four can hide a real Jahn–Teller distortion, and that cell's value may itself be too low."}, "charge_before": 0, "captures": "hole", "zero_phonon_line_eV": 0.98, "relaxation_energy_eV": 0.76, "mean_phonon_energy_meV": null, "huang_rhys_factor": null, "classical_barrier_to_nonradiative_capture_eV": null, "emission_peak_if_radiative_eV": null, "emission_width_at_300_K_eV": null}}, "bader_charges": {"method": "Bader's partition of r²SCAN+rVV10's density in our DFT code, on VASP's structures and spins, in units of e. They are usually much smaller than formal charges.", "by_the_cell's_charge": {"+2": {"guest": 1.67, "nearest_neighbours": [{"element": "S", "count": 4, "mean_charge": -1.06, "in_the_perfect_crystal": -0.85}]}, "0": {"guest": 1.64, "nearest_neighbours": [{"element": "Sb", "count": 1, "mean_charge": 0.37, "in_the_perfect_crystal": 1.28}, {"element": "S", "count": 3, "mean_charge": -1.05, "in_the_perfect_crystal": -0.86}]}}}, "second_code": {"method": "Our DFT code repeated the stable states in r²SCAN+rVV10 as single points on VASP's structures and spins, with its own PAW files and its own energies of the elements. It then searched each for a lower electronic state, with the spin free and the atoms held. The structures, the band edges, any change in a larger supercell and any hydrogen-like estimate are taken from the first calculation, so those aren't checked.", "levels_above_valence_band": {"(+2/0)": {"VASP_eV": 1.34, "dft_eV": 1.35, "difference_as_percent_of_the_gap": 0.6}}, "formation_energy_from_the_elements_in_mid_gap": {"VASP_eV": -1.78, "dft_eV": -1.78, "difference_as_percent": -0.1}, "search_by_charge": {"+2": "It found no state more than 0.05 eV lower.", "0": "It found no state more than 0.05 eV lower."}}}, "HSE06": {"method": {"name": "HSE06 supercell at one k-point, with the atoms relaxed from where r²SCAN+rVV10 left them after a search in PBEsol, and corrected for its size, with r²SCAN+rVV10's changes of energy in a larger supercell of 120 atoms at four k-points", "program": "Our DFT code, after the semilocal runs in VASP 6.6.1, with our own scripts for the search, the relaxations and the size correction", "known_error": "As it's run here, against 9 measured levels of interstitials (all in Si or Ge), this method was 0.13 eV off on average, or 12% of the gap (28% at worst), where guessing mid-gap is 26% off. Any that it didn't find in the gap (2) count as at its edge. That missed our pass mark, since it lacked over a fifth of the levels. It gave no value for 1 more. The tests of the method as it's run here weren't blind: the calculation, and our rules for which values count, were refined after results on those cases had been seen, though nothing was fitted to them."}, "values": {"host_band_gap_eV": 1.84, "stable_charges": [2, 0], "further_charges_may_be_stable": true, "transition_levels": [{"charges": "+2/0", "above_valence_band_eV": 1.33, "below_conduction_band_eV": 0.51}]}}, "DD-RSH-CAM": {"method": {"name": "DD-RSH-CAM supercell at one k-point, with the atoms relaxed from where r²SCAN+rVV10 left them after a search in PBEsol, and corrected for its size, with r²SCAN+rVV10's changes of energy in a larger supercell of 120 atoms at four k-points", "program": "Our DFT code, after the semilocal runs in VASP 6.6.1, with our own scripts for the search, the relaxations and the size correction", "known_error": "As it's run here, against 9 measured levels of interstitials (all in Si or Ge), this method was 0.23 eV off on average, or 20% of the gap (54% at worst), and mostly too high, where guessing mid-gap is 26% off. Any that it didn't find in the gap (2) count as at its edge. That missed our pass mark, since it lacked over a fifth of the levels. It gave no value for 1 more. The tests of the method as it's run here weren't blind: the calculation, and our rules for which values count, were refined after results on those cases had been seen, though nothing was fitted to them."}, "values": {"host_band_gap_eV": 1.81, "stable_charges": [2, 0], "further_charges_may_be_stable": true, "transition_levels": [{"charges": "+2/0", "above_valence_band_eV": 1.32, "below_conduction_band_eV": 0.49}]}}}, "agreement": "The functionals r²SCAN+rVV10, HSE06 and DD-RSH-CAM agree that this defect can turn positive (a donor level), and that it is stable at a charge of +2 and 0. A level counts here however deep it is, and needn't dope the crystal. Further charges may be stable in each. The one level that can be compared is (+2/0): r²SCAN+rVV10, HSE06 and DD-RSH-CAM put it 73%, 72% and 73% of the way up their gaps, and differ by 1% of the gap. These results aren't independent: the hybrids start from r²SCAN+rVV10's structures and spins, or from each other's, and try no other charge, and r²SCAN+rVV10 takes HSE06's band edges.", "formation_energy_from_the_elements_in_mid_gap": {"about": "The guest comes from its element at 0 K, and any atom that it replaces returns to its own, so no compound limits their chemical potentials. The Fermi level is in the middle of HSE06's gap, and each method has its own lowest charge there. The elements have r²SCAN's structures and magnetic orders in each method, but for weak moments and moves worth under 0.05 eV, and any change that r²SCAN found in a larger supercell is added in each. Unless it's noted otherwise, the r²SCAN and rev-vdW-DF2 values are VASP's, shifted by our DFT code's difference from it on single points in r²SCAN. The HSE06 value comes from the same code and supercells as its levels, with no dispersion forces. The rev-vdW-DF2 value comes from single points in VASP on r²SCAN's structures and spins, at each charge within 0.5 eV of the lowest in r²SCAN. HSE06's and rev-vdW-DF2's formation energies haven't been checked against measurements.", "r²SCAN+rVV10": {"program": "VASP, shifted towards our DFT code", "charge": 2, "energy_eV": -1.78}, "HSE06": {"program": "our DFT code", "charge": 2, "energy_eV": -1.64, "by_charge_with_fermi_level_at_valence_band_top_eV": {"+2": -3.48, "0": -0.82}}, "rev-vdW-DF2": {"program": "VASP, shifted towards our DFT code", "charge": 2, "energy_eV": -1.61}, "agreement": {"on_the_sign": "they agree", "spread_eV": 0.17, "spread_as_percent_of_the_mean_size": 10}}, "explaining_quantities": {"about": "These are for the first supercell, and the charges that came out stable, except those whose energy is only an estimate. Each functional relaxes from the last one's structure, and stops once it's predicted to gain under 8 meV more (16 in r²SCAN, after its first step), so distances may be a few hundredths of an Å off its own minimum, or still the last one's. One k-point can split bonds that should be equal, by as much as 6% for a soft centre in a narrow gap, and so a splitting of that size doesn't show a real distortion. A guest's move off its site may be false too. Orbitals are Kohn–Sham ones at the supercell's one k-point, which misses the band edges, and count from that functional's own valence-band top with no correction for the cell's charge, so they aren't transition levels. The nearest atoms needn't all be bonded.", "host_band_edges_on_r²SCAN+rVV10's_structure_with_the_mean_potentials_aligned": {"r²SCAN+rVV10": {"valence_band_top_eV": 0.0, "conduction_band_bottom_eV": 1.45}, "HSE06": {"valence_band_top_eV": -0.23, "conduction_band_bottom_eV": 1.6}}, "host_static_permittivity_in_r²SCAN_principal_values": [11.1, 76.5, 126.2], "r²SCAN+rVV10": {"moments_and_shares": "within VASP's atomic spheres", "by_charge": {"+2": {"nearest_atoms_Å": {"S": [2.35, 2.41, 2.41, 2.41]}, "largest_move_of_a_host_atom_Å": 0.27, "the_cell's_moment_μB": 0, "highest_filled_orbital": {"eV": -0.14, "percent_on_the_guest": 0}, "lowest_empty_orbital": {"eV": 1.66, "percent_on_the_guest": 2}}, "0": {"nearest_atoms_Å": {"S": [2.35, 2.41, 2.59], "Sb": [2.65]}, "largest_move_of_a_host_atom_Å": 1.81, "the_cell's_moment_μB": 0, "highest_filled_orbital": {"eV": 0.21, "percent_on_the_guest": 4}, "lowest_empty_orbital": {"eV": 1.76, "percent_on_the_guest": 0}}}}, "HSE06": {"moments_and_shares": "Hirshfeld's and Voronoi's, in our DFT code", "by_charge": {"+2": {"nearest_atoms_Å": {"S": [2.35, 2.4, 2.41, 2.41]}, "largest_move_of_a_host_atom_Å": 0.28, "the_cell's_moment_μB": 0, "highest_filled_orbital": {"eV": -0.19, "percent_on_the_guest": 0}, "lowest_empty_orbital": {"eV": 2.14, "percent_on_the_guest": 3}}, "0": {"nearest_atoms_Å": {"S": [2.35, 2.41, 2.6], "Sb": [2.7]}, "largest_move_of_a_host_atom_Å": 1.87, "the_cell's_moment_μB": 0, "highest_filled_orbital": {"eV": 0.23, "percent_on_the_guest": 8}, "lowest_empty_orbital": {"eV": 2.25, "percent_on_the_guest": 0}}}}, "DD-RSH-CAM": {"moments_and_shares": "Hirshfeld's and Voronoi's, in our DFT code", "by_charge": {"+2": {"nearest_atoms_Å": {"S": [2.35, 2.4, 2.41, 2.41]}, "largest_move_of_a_host_atom_Å": 0.27, "the_cell's_moment_μB": 0, "highest_filled_orbital": {"eV": -0.2, "percent_on_the_guest": 0}, "lowest_empty_orbital": {"eV": 2.1, "percent_on_the_guest": 4}}, "0": {"nearest_atoms_Å": {"S": [2.35, 2.4, 2.59], "Sb": [2.7]}, "largest_move_of_a_host_atom_Å": 1.87, "the_cell's_moment_μB": 0, "highest_filled_orbital": {"eV": 0.22, "percent_on_the_guest": 8}, "lowest_empty_orbital": {"eV": 2.22, "percent_on_the_guest": 0}}}}}, "structure": {"host": {"relaxed_in": "r²SCAN+rVV10", "relaxed_by": "our DFT code", "cell": {"a": 11.467, "b": 3.841, "c": 11.223}, "sites": [["Sb", "4c", 0.029, 0.25, 0.1735], ["Sb", "4c", 0.3524, 0.25, 0.9652], ["S", "4c", 0.0497, 0.25, 0.6223], ["S", "4c", 0.2047, 0.25, 0.3092], ["S", "4c", 0.3759, 0.25, 0.561]], "starting_structure": "a calculated one from the Materials Project"}, "defect_in_r²SCAN+rVV10": {"supercell_vectors_Å": [[0.0, 0.0, -11.223], [0.0, -11.467, 0.0], [-11.522, 0.0, 0.0]], "the_16_nearest_atoms_from_the_guest_by_charge_Å": {"+2": [["S", 0.01, 2.16, -0.94], ["S", 1.91, -0.84, 1.2], ["S", -1.91, -0.84, 1.2], ["S", -0.02, -1.79, -1.62], ["Sb", 0.01, -1.55, 3.16], ["Sb", 1.97, -2.9, -0.3], ["Sb", -1.99, -2.9, -0.3], ["Sb", -1.97, 0.93, -2.85], ["Sb", 1.96, 0.93, -2.86], ["Sb", -1.91, 3.03, 1.37], ["Sb", 1.96, 3.03, 1.36], ["S", 0.01, -3.74, 2.02], ["S", -3.83, 2.04, -0.96], ["S", 3.84, 2.04, -0.95], ["S", 3.84, -1.75, -1.58], ["S", -3.86, -1.75, -1.58]], "0": [["S", 0.6, 1.77, -1.41], ["S", -1.57, 0.57, 1.73], ["S", -1.26, -1.26, -1.88], ["Sb", 1.48, -2.0, 0.89], ["S", 2.47, 0.42, 1.59], ["Sb", -3.35, -0.51, 0.45], ["Sb", -1.33, 0.93, -3.06], ["S", 2.51, -1.38, -1.99], ["S", -3.3, 1.51, -1.18], ["Sb", 2.52, 0.91, -2.93], ["S", 0.57, -2.48, 3.18], ["Sb", 0.53, 3.1, 2.67], ["Sb", 0.54, -2.48, -3.65], ["Sb", 4.43, -0.51, 0.44], ["S", 0.47, -4.48, 0.16], ["S", -1.4, 4.19, 0.94]]}}}, "notes": {"on all the methods": ["Charges from +2 to 0 were calculated, in a supercell of 60 atoms whose images lie 11.2 Å apart. There, at one mean-value k-point, away from Γ, VASP relaxed 103 defect structures with PBEsol, and then, with r²SCAN+rVV10, the best at each charge that the defect held. A relaxation stops, often at its first step in the second functional, once it is predicted to gain under 4 meV more in the first or 8 meV in the second (16 after its first step), and that gain is counted. One that runs out of steps may have up to 50 meV left. The size correction (after Kumagai and Oba) uses a static permittivity of 11 to 126 by axis. Of the structures in PBEsol, 72 began from random places, at charges of +2, +1 and 0, and seven of these came to no usable end. An earlier best structure at each such charge was also relaxed further in PBEsol, towards a tolerance of 0.2 meV. Where PBEsol left other forms near the best there, the lowest few were relaxed in r²SCAN+rVV10 too. That stage, with its finds carried to nearby charges, lowered the first supercell's own state by 0.13 eV at +1 and 0.06 eV at 0. Since the first supercell's size can decide between close structures, five more of them, at charges of +2 and 0, were relaxed in r²SCAN+rVV10 in a larger one too. So was one that came of relaxing a winner's structure at a nearby charge in the first supercell, at a charge of +1. For the charge 0 such a structure lies 0.48 eV (27% of HSE06's gap) below the earlier choice there, and 0.06 eV above it in the first supercell. It takes that one's place in both cells. A structure that was replaced didn't go on to the hybrids, in which it could be the lower.", "No run was made at a negative charge, since the search stops where PBEsol shows no level of the defect's own for more electrons, so such a state isn't ruled out.", "Only its likeliest places and some random ones were calculated, so a lower one may have been missed.", "A guest that takes a host atom's site, and leaves that atom between the others, can count as this defect too, but the search often misses such forms. The values aren't compared with those of the two as separate defects, which may cost less.", "Only the nearest neighbours are listed, so longer bonds may be left out.", "Every value leaves out spin–orbit coupling, which in r²SCAN+rVV10 narrows the host's gap by 0.06 eV (4%).", "The host was relaxed with its symmetry kept. On a coarser k-mesh that both codes took, VASP's gap with the supercell's PAW files differs from our DFT code's in HSE06 by −0.042 eV (−2.3%), and in DD-RSH-CAM by −0.082 eV (−4.5%). The conduction-band bottom is set by our DFT code's gap, so depths below it from VASP's cells would change by as much against VASP's own.", "DD-RSH-CAM's share of exact exchange comes from the electronic permittivity in r²SCAN, and wasn't made self-consistent. Fitted to the screening in the random-phase approximation on r²SCAN's bands, its inverse range is 1.24 Å⁻¹.", "The search can still miss a lower structure. In 91 settled defects of a random sample, twelve further random starting structures at each charge that they held lowered the least energy at some Fermi level by over 0.1 eV in 11, in r²SCAN's first supercell. The median of those falls was 0.4 eV (17% of the gap), and the largest 1.9 eV. Counting unstable charges too, 27 of 424 states fell by over 0.1 eV. This record's search had one more round than was tested there, and how often that still misses a structure wasn't measured.", "At a charge of +1 and 0, the search's last stage replaced its earlier state, for a gain of under 0.5 eV. That earlier state could still be the lower in a larger supercell or a hybrid.", "To scale any error here, 0.1 eV is 5.5% of this crystal's gap in HSE06. The tests and other runs of ours that the methods' notes cite mostly used earlier builds of the programs."], "on r²SCAN+rVV10": ["Aligned by the mean electrostatic potential, HSE06's valence-band top lies 0.23 eV below r²SCAN+rVV10's, and its conduction-band bottom 0.15 eV above r²SCAN+rVV10's, whose gap is 1.45 eV with the supercell's settings. Unless it is said below, a deep level stays put while those edges move, so its depth changes by that edge's shift.", "With r²SCAN+rVV10, VASP also relaxed the states that are stable or nearly so in a larger supercell, of 120 atoms whose images lie 16.0 Å apart, and corrected them likewise. That changed their energies by +0.07 eV at +2, +0.01 eV at +1 and −0.05 eV at 0. In that cell they and the perfect crystal were last relaxed with four k-points in place of one, which by itself changed their energies by up to 0.01 eV. The results include those changes, while the structures and the relaxation that follows a capture are the first cell's. Any other charge takes the change of the nearest one that was repeated, or of that one's earlier structure where the larger cell chose another. Counting from the valence-band top, and with the structures that the larger cell chose, the first cell alone gave (+2/0) at 1.40 eV.", "The level (+2/0) takes more than one electron at once (negative U), and there the charge +1 lies 0.36 eV higher.", "At a charge of +2, it has 4 S at 2.35 to 2.41 Å. At a charge of 0, it has 3 S at 2.35 to 2.59 Å and 1 Sb at 2.65 Å, and one Sb atom has moved 1.8 Å away from it.", "From its element at 0 K, whatever else that would form, it costs 2.87 eV less.", "At a charge of 0 the defect can capture a hole from the valence-band top, which frees 0.98 eV. The atoms then rearrange, by 26.5 amu^½ Å in mass-weighted distance, and give 0.76 eV to phonons, so the emission peaks at 0.21 eV. Of that relaxation, 0.13 eV is the correction for the cell's size, mostly for the ions' polarisation beyond it. The motion and its forces are only those within the cell. An atom moves by 1.5 Å or more, even to the nearest copy of the final structure. Any error in HSE06's gap passes into these energies. So this capture's relaxation probably includes a step from one well to another, which one pair of parabolas doesn't describe, and no phonon energy, Huang–Rhys factor, barrier or width is given. This capture is at the level (+1/0), 0.98 eV above the valence-band top and 0.85 eV below the conduction-band bottom. That isn't among the levels above, since the state at a charge of +1 misses being stable by 0.36 eV where it comes nearest. In that state, with one unpaired electron and 47% of the atoms' spin on one Sb and one S, it has 4 S at 2.38 to 2.54 Å. By these energies so much of what the capture frees goes to phonons that it would hardly give light, so its peak is only for information. In our tests of an earlier version of this method in GaN, emission peaks were 0.15 to 0.9 eV too low, or 4 to 26% of its gap.", "With the Fermi level less than 0.37 eV above the valence-band top its energy is below zero, so it would form until it had pushed the Fermi level back.", "The chemical potentials rest on energies at 0 K in r²SCAN+rVV10, by our DFT code, of the elements, the host and any competing phases, each relaxed within its symmetry and searched for lower magnetic states in small cells. Those phases were picked from lists of known and predicted crystals by earlier calculations and learned potentials' estimates, so one may have been missed. Unmeasured cells that seem to be only the host with a little of the guest weren't counted."], "on HSE06": ["Our DFT code then relaxed the perfect cell and three of the defect's structures in HSE06, on the same lattice but without dispersion forces. The perfect cell's atoms moved by up to 0.03 Å, which gained 0.14 eV, and the defect's structures were given the same moves beforehand. The valence-band top and the gap of 1.84 eV are HSE06's by our DFT code for the crystal's own cell, whose atoms were relaxed likewise, but on a k-mesh and with its symmetry kept. That widened the gap by 0.01 eV.", "At each structure's end our DFT code searched for a lower electronic state, with the net spin free. The atoms were held in that search, so it can miss a state that is lower only once they have moved. For the states that count it found none more than 0.03 eV lower.", "With r²SCAN+rVV10, VASP also relaxed the states that are stable or nearly so in a larger supercell, of 120 atoms whose images lie 16.0 Å apart, and corrected them likewise. That changed their energies by +0.07 eV at +2, +0.01 eV at +1 and −0.05 eV at 0. In that cell they and the perfect crystal were last relaxed with four k-points in place of one, which by itself changed their energies by up to 0.01 eV. HSE06 wasn't run in that cell, and its energies at those charges are given the same changes. Any other charge takes the change of the nearest one that was repeated, or of that one's earlier structure where the larger cell chose another.", "As the Fermi level rises through the gap, the defect's charge goes from +2 to 0. (+2/0) lies 1.33 eV above the valence-band top and 0.51 eV below the conduction-band bottom. It takes more than one electron at once (negative U), and there the charge +1 lies 0.46 eV higher. No negative state was found to be stable in the gap.", "Counting from the valence-band top, the study from r²SCAN+rVV10's energies, in HSE06's gap of 1.83 eV on r²SCAN's structure, has (+2/0) at 1.34 eV.", "At a charge of +2, it has 4 S at 2.35 to 2.41 Å. At a charge of 0, it has 3 S at 2.35 to 2.60 Å and 1 Sb at 2.70 Å, and one Sb atom has moved 1.9 Å away from it.", "The defect's own relaxation in HSE06 gained 0.02 eV at +2, 0.04 eV at +1 and 0.06 eV at 0.", "The following capture's numbers are only for information, and aren't settled, since one of its two states isn't counted as stable. At a charge of +1 the defect can capture an electron from the conduction-band bottom, which frees 0.97 eV. The atoms then rearrange, by 27.2 amu^½ Å in mass-weighted distance, and give 0.84 eV to phonons, so the emission peaks at 0.13 eV. Of that relaxation, 0.10 eV is the correction for the cell's size, mostly for the ions' polarisation beyond it. The motion and its forces are only those within the cell. An atom moves by 1.5 Å or more, even to the nearest copy of the final structure. Any error in HSE06's gap passes into these energies. So this capture's relaxation probably includes a step from one well to another, which one pair of parabolas doesn't describe, and no phonon energy, Huang–Rhys factor, barrier or width is given. This capture is at the level (+1/0), 0.87 eV above the valence-band top and 0.97 eV below the conduction-band bottom. That isn't among the levels above, since the state at a charge of +1 misses being stable by 0.46 eV where it comes nearest. In that state, with one unpaired electron and 33% of the atoms' spin on one Sb, it has 4 S at 2.38 to 2.55 Å."], "on DD-RSH-CAM": ["Our DFT code then relaxed the perfect cell and three of the defect's structures in DD-RSH-CAM, on the same lattice but without dispersion forces. The perfect cell's atoms moved by up to 0.03 Å, which gained 0.10 eV, and the defect's structures were given the same moves beforehand. The valence-band top and the gap of 1.81 eV are DD-RSH-CAM's by our DFT code for the crystal's own cell, whose atoms were relaxed likewise, but on a k-mesh and with its symmetry kept. That widened the gap by 0.01 eV. DD-RSH-CAM's share of exact exchange falls from 100% at short range to 9% at long range, which is the inverse of the crystal's electronic permittivity, and is half way between at 0.4 Å.", "At each structure's end our DFT code searched for a lower electronic state, with the net spin free. The atoms were held in that search, so it can miss a state that is lower only once they have moved. For the states that count it found none more than 0.03 eV lower.", "With r²SCAN+rVV10, VASP also relaxed the states that are stable or nearly so in a larger supercell, of 120 atoms whose images lie 16.0 Å apart, and corrected them likewise. That changed their energies by +0.07 eV at +2, +0.01 eV at +1 and −0.05 eV at 0. In that cell they and the perfect crystal were last relaxed with four k-points in place of one, which by itself changed their energies by up to 0.01 eV. DD-RSH-CAM wasn't run in that cell, and its energies at those charges are given the same changes. Any other charge takes the change of the nearest one that was repeated, or of that one's earlier structure where the larger cell chose another.", "As the Fermi level rises through the gap, the defect's charge goes from +2 to 0. (+2/0) lies 1.32 eV above the valence-band top and 0.49 eV below the conduction-band bottom. It takes more than one electron at once (negative U), and there the charge +1 lies 0.43 eV higher. No negative state was found to be stable in the gap.", "Counting from the valence-band top, the study from r²SCAN+rVV10's energies, in HSE06's gap of 1.8 eV, has (+2/0) at 1.34 eV. That puts (+2/0) 0.49 eV below HSE06's conduction-band bottom.", "At a charge of +2, it has 4 S at 2.35 to 2.41 Å. At a charge of 0, it has 3 S at 2.35 to 2.59 Å and 1 Sb at 2.70 Å, and one Sb atom has moved 1.9 Å away from it.", "The defect's own relaxation in DD-RSH-CAM gained 0.02 eV at +2, 0.03 eV at +1 and 0.05 eV at 0.", "The following capture's numbers are only for information, and aren't settled, since one of its two states isn't counted as stable. At a charge of +1 the defect can capture an electron from the conduction-band bottom, which frees 0.92 eV. The atoms then rearrange, by 27.1 amu^½ Å in mass-weighted distance, and give 0.77 eV to phonons, so the emission peaks at 0.15 eV. Of that relaxation, 0.10 eV is the correction for the cell's size, mostly for the ions' polarisation beyond it. The motion and its forces are only those within the cell. An atom moves by 1.5 Å or more, even to the nearest copy of the final structure. Any error in DD-RSH-CAM's gap passes into these energies. So this capture's relaxation probably includes a step from one well to another, which one pair of parabolas doesn't describe, and no phonon energy, Huang–Rhys factor, barrier or width is given. This capture is at the level (+1/0), 0.89 eV above the valence-band top and 0.92 eV below the conduction-band bottom. That isn't among the levels above, since the state at a charge of +1 misses being stable by 0.43 eV where it comes nearest. In that state, with one unpaired electron and 43% of the atoms' spin on one Sb and one S, it has 4 S at 2.38 to 2.54 Å."]}, "run_times": ["HSE06 single point, with a search for lower states, in our DFT code, 2 runs (60 to 61 atoms): 141 to 392 s each on 8 vCPUs (AMD EPYC, Intel Xeon).", "HSE06 relaxation, with a search for lower states, in our DFT code, 5 runs (60 to 61 atoms): 196 to 500 s each on 8 vCPUs (AMD EPYC, Intel Xeon).", "HSE06 band edges of the host in our DFT code, 2 runs (20 atoms): 21 to 49 s each on 16 vCPUs (AMD EPYC, Intel Xeon).", "HSE06 relaxation of the host's own cell in our DFT code (20 atoms): 162 s on 8 vCPUs (Intel Xeon).", "DD-RSH-CAM single point, with a search for lower states, in our DFT code, 2 runs (60 to 61 atoms): 361 to 539 s each on 8 vCPUs (Intel Xeon).", "DD-RSH-CAM relaxation, with a search for lower states, in our DFT code, 5 runs (60 to 61 atoms): 228 to 1,004 s each on 8 vCPUs (AMD EPYC, Intel Xeon).", "DD-RSH-CAM band edges of the host in our DFT code, 2 runs (20 atoms): 25 to 55 s each on 16 vCPUs (AMD EPYC, Intel Xeon).", "DD-RSH-CAM relaxation of the host's own cell in our DFT code (20 atoms): 129 s on 8 vCPUs (AMD EPYC).", "HSE06 single point of a reference in our DFT code (2 atoms): 17 s on 8 vCPUs (AMD EPYC).", "r²SCAN+rVV10 single point, with a search for lower states, in our DFT code, 3 runs (60 to 61 atoms): 34 to 105 s each on 8 vCPUs (AMD EPYC, Intel Xeon).", "r²SCAN+rVV10 single point of a reference in our DFT code (2 atoms): 8 s on 8 vCPUs (Intel Xeon)."]}